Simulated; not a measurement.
{"formula": "Fe5Al4Si", "space_group": "P4/mmm", "property": "magnetic moments under pressure", "method": {"name": "r²SCAN, from cells of slightly less and more volume with the shape and atoms relaxed, at 0 K", "program": "dft", "known_error": "In our tests of r²SCAN on three strongly magnetic metals, the net moment's fall with pressure was within 12% of the measured one in two of them, but three times too small in YFe₂, and in 29 crystals whose d ln m/d ln V was 1 or more, another meta-GGA found no magnetic order in half, and typically differed by a factor of two in the rest."}, "notes": ["The remaining notes are on the crystal's structure and ground state.", "Another structure of this formula, one from Alexandria in space group P4/mmm too, with much the same sites, lies 8 meV per atom below the crystal.", "r²SCAN puts the magnetic metals Cr, Fe and Co too low in energy beside many of their compounds, so one that has been made can seem unstable, most of all where that element is among its competing phases.", "r²SCAN can give a metal moments that are too large, or that the real one lacks, and can choose the wrong order."], "caution": "Some of these results are doubtful; see the notes after them.", "structure": {"cell": {"a": 2.756, "c": 15.727}, "sites": [["Fe", "1a", 0, 0, 0], ["Fe", "2g", 0, 0, 0.2116], ["Fe", "2g", 0, 0, 0.415], ["Al", "2h", 0.5, 0.5, 0.1063], ["Al", "2h", 0.5, 0.5, 0.3179], ["Si", "1d", 0.5, 0.5, 0.5]], "relaxed_in": "r²SCAN", "starting_structure": "a calculated one from the Alexandria database"}, "values": {"log_moment_slope_with_log_volume": 2.56, "hydrostatic_bulk_modulus_GPa": 142}, "ground_state": {"method": "r²SCAN", "program": "dft", "energy_above_hull_meV_per_atom": 36, "magnetic_order": "antiferromagnetic"}, "notes_on_the_results": {"notes": ["With 2% less and more volume (steps of 0.02 in ln V), and the shape and atoms relaxed, in the same magnetic order, the pressure changes by +3.00 and −2.70 GPa, which is a bulk modulus of 142 GPa. Each 1% of volume changes a by 0.30% and c by 0.41%.", "The integral of the spin density's size, which is 0.94 μB per atom, changes by −5.11% when squeezed and by +5.13% when stretched, so d ln m/d ln V is 2.56.", "Its elastic constants didn't settle whether the structure is mechanically stable, and these results are for it with its symmetry kept."]}, "run_times": {"this_property": ["r²SCAN relaxation in a fixed cell, 5 runs (20 atoms, 392 k-points, spin-polarised): from 27 s to 52 s (both of those: 3 steps) on 16 vCPUs (AMD EPYC), summing to 2.9 min."]}}